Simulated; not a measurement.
{"formula": "PtGeSe", "space_group": "Pca2_1", "property": "point defect", "of": {"defect": "interstitial H"}, "method": {"name": "DD-RSH-CAM supercell at one k-point, with the atoms held where r²SCAN left them after a search in PBEsol, and corrected for its size", "program": "VASP 6.6.1, with our DFT code for the band gap and the permittivities, and pydefect 0.10.1 for the correction", "known_error": "Hydrogen's levels were 0.13 eV from measured ones on average in eight semiconductors."}, "notes": ["Charges from +1 to −1 were calculated, in a supercell of 48 atoms whose images lie 10.5 Å apart. There, at one mean-value k-point, away from Γ, VASP relaxed 13 defect structures with PBEsol, and then, with r²SCAN, the best at each charge that the defect held. A relaxation stops, often at its first step in the second functional, once it is predicted to gain under 4 meV more in the first or 8 meV in the second, and that gain is counted. One that runs out of steps may have up to 50 meV left. The size correction (after Kumagai and Oba) uses a static permittivity of 23 to 26 by axis.", "This method can miss carriers that trap themselves on low-spin Co in its oxides, so it may miss one on Pt here, and a shallow level may in truth be deep.", "Only its likeliest places were calculated, so a lower one may have been missed. Only the nearest neighbours are listed, so longer bonds may be left out.", "A shallow level's depth isn't the hybrid's own, since the model takes its mass and permittivity from the study in r²SCAN."], "caution": "Some of these results are doubtful; see the notes after them.", "structure": {"cell": {"a": 6.054, "b": 6.111, "c": 6.025}, "sites": [["Pt", "4a", -0.0095, 0.2605, 0], ["Ge", "4a", 0.1177, 0.6253, 0.1212], ["Se", "4a", 0.1166, 0.1368, 0.3886]], "relaxed_in": "r²SCAN", "starting_structure": "a measured one from the Crystallography Open Database"}, "values": {"host_band_gap_eV": 0.65, "stable_charges": [1, 0], "transition_levels": [{"charges": "+1/0", "above_valence_band_eV": 0.65, "below_conduction_band_eV": 0.0, "kind": "shallow donor"}]}, "ground_state": {"method": "r²SCAN", "program": "our DFT code", "energy_above_hull_meV_per_atom": 0, "magnetic_order": "none"}, "notes_on_the_results": {"notes": ["VASP then ran DD-RSH-CAM on two of the defect's structures and on the perfect cell, with the atoms held. Those are the states that were stable in r²SCAN or might become so, and the hybrid hasn't tested any other charge. The valence-band top is the perfect cell's highest level, moved by r²SCAN's step from its k-point to the true top, and the gap of 0.6 eV is DD-RSH-CAM's by our DFT code. These values leave out spin–orbit coupling, which hardly changes the ground state's gap. DD-RSH-CAM's share of exact exchange falls from 100% at short range to 5% at long range, which is the inverse of the crystal's electronic permittivity, and is half way between at 0.4 Å. Where a band edge is made of d levels whose shell isn't full, DD-RSH-CAM's gap can be far too wide: by 1 to 3 eV in the monoxides from MnO to NiO (Liu et al., 2020, J. Phys.: Condens. Matter 32, 015502). In our tests it is 0.7 eV too wide in TiO₂, whose shell is empty, and in LiCoO₂, whose cobalt has no moment, it is 6.5 eV where HSE06 gives 4.2.", "As the Fermi level rises through the gap, the defect's charge goes from +1 to 0. (+1/0) is shallow: no deeper state of its electron was found, and a hydrogen-like model with a calculated band mass of 0.19 free-electron masses binds it by under 0.01 eV. No negative state was found to be stable in the gap.", "Counting from the valence-band top, the study from r²SCAN's energies, in HSE06's gap of 0.9 eV, has (+1/0) shallow, under 0.01 eV from the conduction-band bottom by a hydrogen-like model.", "At a charge of +1, it has 1 Pt at 1.57 Å and 1 Ge at 1.86 Å.", "In DD-RSH-CAM some of the charge is in a band at a charge of 0, so that state is left out.", "These further numbers aren't settled. A state at a charge of 0 isn't counted, since some of the charge is in a band. If it is counted, then by DD-RSH-CAM's own states, at +1 and 0, (+1/0) lies 0.26 eV inside the conduction band. The energy of so spread an electron depends on the cell. At its one k-point, the perfect crystal's lowest empty level lies 0.50 eV above the conduction-band bottom, and the electron gains up to 0.11 eV by exchange with itself.", "The remaining notes are on the crystal's structure and ground state.", "At its size, the gap in r²SCAN is typically 20 to 40% too narrow, by our tests, and can be under half the real one."]}, "run_times": {"this_property": ["Our DFT code, r²SCAN DFPT permittivity and Born charges with their ground state (12 atoms, 96 k-points, 8×8×8 k-mesh for the density and further k-points of its own for the field's response): 2.2 min on 16 vCPUs (AMD EPYC).", "Our DFT code, RPA@r²SCAN dielectric matrix at one q-point with its ground state (12 atoms, 2 k-points, 930 empty bands, 150 eV screening cutoff): 17 s on 16 vCPUs (AMD EPYC).", "Our DFT code, DD-RSH-CAM single point, 2 runs (12 atoms, 5×5×5 k-mesh): 4.4 to 5.4 min each on 16 vCPUs (AMD EPYC).", "Our DFT code, DD-RSH-CAM's screened stand-in single point with band energies (12 atoms, 5×5×5 k-mesh, bands at 6 k-points): 6.4 min on 16 vCPUs (AMD EPYC).", "Our DFT code, HSE06 single point with band energies (12 atoms, 5×5×5 k-mesh, bands at 6 k-points): 4.4 min on 16 vCPUs (AMD EPYC).", "Our DFT code, HSE06 single point (12 atoms, 5×5×5 k-mesh): 2.8 min on 16 vCPUs (AMD EPYC).", "Our DFT code, r²SCAN single point with band energies (12 atoms, 5×5×5 k-mesh, bands at 4 k-points): 18 s on 4 vCPUs (AMD EPYC).", "Our DFT code, r²SCAN DFPT Γ-point phonons, permittivity and Born charges with their ground state (12 atoms, 96 k-points, 8×8×8 k-mesh for the density and further k-points of its own for the field's response): 3.2 min on 16 vCPUs (AMD EPYC).", "pydefect, finite-size charge corrections, 14 runs: 2 s each on 4 vCPUs, summing to 28 s.", "Its runs, timed or not, include those on the perfect crystal, and the semilocal search for the defect's structures."]}}